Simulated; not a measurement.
{"formula": "MgHg2", "space_group": "I4/mmm", "property": "shifts of the vibrations at Γ with pressure", "method": {"name": "harmonic modes at Γ, from force constants by perturbation theory in r²SCAN, in cells with 2% less and more volume, with the shape and atoms relaxed", "program": "The DFT code, with our own scripts for the modes and their slopes", "known_error": "In our only test on a metal, Sb, the slope was nearly twice the measured one, while in 14 insulators without moments, half of 62 measured slopes, all under 10 cm⁻¹ per GPa, were met within 0.4."}, "notes": ["A Grüneisen parameter is −d ln ν/d ln V, and a slope is that times the frequency over the bulk modulus, both at zero pressure and 0 K.", "In our tests, two codes' Grüneisen parameters differed by up to 0.15 for lines above 170 cm⁻¹, and mostly by up to 0.4 for those from 90 to 150, and none under 90 was compared. For a line near 90 cm⁻¹ that pressure softens fast, they were −5.9 and −4.4.", "In our tests on 20 non-magnetic metals in r²SCAN, 1.5 times the k-points along each axis changed the highest line's Grüneisen parameter by 3% or less in 18, and by 10 and 14% in the other two.", "The k-points can move a metal's low modes far: in our tests a denser mesh raised one by half in one metal, and made a large imaginary one real in another.", "The values leave out spin–orbit coupling."], "caution": "Some of these results are doubtful; see the notes after them.", "structure": {"cell": {"a": 3.866, "c": 8.725}, "sites": [["Mg", "2a", 0, 0, 0], ["Hg", "4e", 0, 0, 0.3329]], "relaxed_in": "r²SCAN", "starting_structure": "a measured one from the Crystallography Open Database"}, "values": {"highest_mode_slope_cm-1_per_GPa": 6.0, "highest_mode_gruneisen_parameter": 1.4, "least_gruneisen_parameter_of_modes_from_50_cm-1": 1.4, "modes": [{"frequency_cm-1": 63, "symmetry": "Eg", "allowed_in": "Raman", "gruneisen_parameter": 3.1, "slope_cm-1_per_GPa": 4.0, "kinetic_energy_and_motion": "Hg 100%"}, {"frequency_cm-1": 107, "symmetry": "A1g", "allowed_in": "Raman", "gruneisen_parameter": 1.7, "slope_cm-1_per_GPa": 3.8, "kinetic_energy_and_motion": "Hg 100%"}, {"frequency_cm-1": 120, "symmetry": "Eu", "allowed_in": "infrared", "gruneisen_parameter": 3.7, "slope_cm-1_per_GPa": 9.1, "kinetic_energy_and_motion": "Mg 94%"}, {"frequency_cm-1": 208, "symmetry": "A2u", "allowed_in": "infrared", "gruneisen_parameter": 1.4, "slope_cm-1_per_GPa": 6.0, "kinetic_energy_and_motion": "Mg 94%"}], "bulk_modulus_GPa": 48, "percent_change_of_axes_for_1_percent_of_volume": {"a": 0.43, "c": 0.14}}, "ground_state": {"method": "r²SCAN", "program": "dft", "energy_above_hull_meV_per_atom": 19, "magnetic_order": "none"}, "notes_on_the_results": {"notes": ["If it's really a metal, free electrons largely hide the infrared lines.", "A separate calculation of its harmonic spectrum, by frozen waves, found no imaginary mode at its own wavevectors."]}, "run_times": {"this_property": ["r²SCAN relaxation in a fixed cell, 5 runs (3 atoms, 3,200 k-points): from 6 s (1 step) to 15 s (3 steps) on 16 vCPUs (Intel Xeon), summing to 48 s.", "r²SCAN DFPT Γ-point phonons with their ground state, 3 runs (3 atoms, 3,200 k-points): 3.0 to 3.8 min each on 16 vCPUs (Intel Xeon), summing to 10 min.", "Together these used 2.9 vCPU-hours."]}}